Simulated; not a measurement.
{"formula": "Fr2NbOCl5", "space_group": "I4mm", "property": "band gap under pressure", "method": {"name": "r²SCAN+rVV10, from cells of slightly less and more volume with the shape and atoms relaxed, at 0 K", "program": "dft", "known_error": "In our tests of r²SCAN on nine mostly stiff crystals without moments, the gap's dE/d ln V was on average 1.0 eV from the measured one and its dE/dP 7 meV per GPa, though a soft crystal's error per GPa can be many times that."}, "notes": ["The slopes leave out spin–orbit coupling, which can change them.", "The remaining notes are on the crystal's structure and ground state.", "Nearly all the compounds of Fr from which the hull is built are copies of like elements' compounds, so a missing competing phase is likelier than usual.", "The gap of a halide in r²SCAN+rVV10 is typically 25 to 35% too narrow, by our tests."], "caution": "Some of these results are doubtful; see the notes after them.", "structure": {"cell": {"a": 7.086, "c": 10.805}, "sites": [["Fr", "4b", 0, 0.5, 0], ["Nb", "2a", 0, 0, 0.2305], ["O", "2a", 0, 0, 0.0712], ["Cl", "2a", 0, 0, 0.4763], ["Cl", "8c", 0.2407, 0.2407, 0.251]], "relaxed_in": "r²SCAN+rVV10", "starting_structure": "a guess, made by putting other elements into another crystal's structure, with its cell estimated from like compounds, by learned potentials and a fit to DFT's volumes"}, "values": {"gap_slope_with_pressure_meV_per_GPa": -65.3, "gap_slope_with_log_volume_eV": 0.98, "least_direct_gap_slope_with_log_volume_eV": 0.94, "hydrostatic_bulk_modulus_GPa": 15.0}, "ground_state": {"method": "r²SCAN+rVV10", "program": "dft", "energy_above_hull_meV_per_atom": 0, "band_gap_eV": 2.42, "band_gap_with_spin_orbit_eV": 2.35, "magnetic_order": "none"}, "notes_on_the_results": {"notes": ["With 2% less and more volume (steps of 0.02 in ln V), and the shape and atoms relaxed, the pressure changes by +0.32 and −0.28 GPa, which is a bulk modulus of 15.0 GPa. Each 1% of volume changes a by 0.33% and c by 0.33%.", "The r²SCAN+rVV10 gap changes by −20 meV when squeezed and by +19 meV when stretched, so dE/d ln V is 0.98 eV and dE/dP is −65.3 meV per GPa.", "The least direct gap changes by −19 meV when squeezed and by +18 meV when stretched, so its dE/d ln V is 0.94 eV and its dE/dP is −62.5 meV per GPa.", "A slope of under 1 eV in the volume is within the method's error, so even its sign is unsure."]}, "run_times": {"this_property": ["r²SCAN+rVV10 relaxation in a fixed cell, 7 runs (9 atoms, 144 k-points): from 12 s (1 step) to 77 s (6 steps) on 16 vCPUs, summing to 4.4 min.", "r²SCAN+rVV10 single point with band energies, 3 runs (9 atoms, 75 k-points, bands at 32 k-points): 22 to 24 s each on 4 vCPUs (AMD EPYC), summing to 70 s.", "Together these used 75 vCPU-minutes."]}}